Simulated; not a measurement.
{"formula": "CuAuF5", "space_group": "P-1", "property": "lattice thermal conductivity", "of": {"temperature_K": 300}, "method": {"name": "the phonons' Boltzmann equation with three-phonon, four-phonon and isotope scattering but none by spins, and wave-like tunnelling between branches, on forces from r²SCAN", "program": "The DFT code, phono3py 4.13 and FourPhonon 1.3, with our own scripts for the force constants", "known_error": "In our test of r²SCAN near 300 K on 7 crystals with such strongly damped phonons, it was typically a factor of 1.4 from the measured value, and mostly too low. None of those was a metal or a magnet, or held hydrogen."}, "notes": ["The conductivity is a mean over directions, for the perfect lattice as it is at 0 K, whether or not that survives to this temperature.", "The force constants were fitted to the forces in 100 randomly displaced supercells, with Born charges found by perturbation theory with PBEsol+U, on the crystal as relaxed in that, with a U of 7 eV on Cu.", "The forces are those of the antiferromagnetic state that was calculated, at 0 K. Heat that the spins carry is left out, and so is their scattering of phonons. That scattering would lower the lattice's part, above all where the spins are disordered. In our test at 300 K, MnF₂, MnO and MnTe, and NiO and Fe₂O₃ with a U, came out at 0.7 to 1.4 times their measured conductivities, but Cr₂O₃ at 3.4 times.", "The strongest bonds set the cubic forces' share, which says little of a loosely held atom.", "The carriers' medians are weighted by the heat that each mode carries, and that of the free path needn't be the product of the other two. These medians follow whichever modes still carry the heat, so more scattering can raise them.", "The carriers' speed along a direction is only its part that way, and the figures that name no direction are of the mean.", "Branches are counted from the lowest at each wavevector.", "The phonons' mesh has 1,485 wavevectors, and a listed mode's share of the heat is that of all its equivalent wavevectors together. The modes nearest Γ also stand for the longer waves that the mesh misses, so their shares, and those of the lowest frequencies, depend on the mesh. The four-phonon rates are sampled at random, so the lifetime and share of a mode that is scattered mostly that way can be far off.", "Tunnelling between branches is in the conductivity, and is left out of the shares of the heat and of the medians.", "The grains' walls are taken to scatter every phonon. The values by axis within one grain have the bulk crystal's tunnelling.", "An element's sites are numbered in the order in which the structure lists them.", "The heat capacity and the diffusivity too are the vibrations' alone.", "Wavevectors q are in the reciprocal axes of the conventional cell.", "The values leave out spin–orbit coupling.", "The remaining notes are on the crystal's structure and ground state.", "r²SCAN can choose the wrong magnetic order, or give one to a crystal that really has none."], "caution": "Some of these results are doubtful; see the notes after them.", "structure": {"cell": {"a": 3.718, "b": 4.991, "c": 5.494, "alpha": 89.95, "beta": 83.06, "gamma": 71.27}, "sites": [["Cu", "1a", 0, 0, 0], ["Au", "1g", 0, 0.5, 0.5], ["F", "1d", 0.5, 0, 0], ["F", "2i", 0.1414, 0.6356, 0.1831], ["F", "2i", 0.1768, 0.7737, 0.6598]], "relaxed_in": "r²SCAN", "starting_structure": "a measured one from the Crystallography Open Database"}, "values": {"conductivity_W_per_m_K": 1.9, "conductivity_by_axis_W_per_m_K": {"a": 2.2, "b": 1.8, "c": 2.1}, "principal_conductivities_W_per_m_K": [1.1, 2.1, 2.4], "isotopically_pure_conductivity_W_per_m_K": 1.9, "conductivity_in_100_nm_grains_W_per_m_K": 1.8, "conductivity_by_axis_within_one_100_nm_grain_W_per_m_K": {"a": 2.0, "b": 1.7, "c": 1.9}, "frequency_below_which_heat_is_carried_in_100_nm_grains_cm-1": {"50%": 59, "90%": 256}, "percent_of_heat_by_the_lowest_three_branches_in_100_nm_grains": 60, "lattice_thermal_diffusivity_mm2_per_s": 0.74, "isochoric_heat_capacity_MJ_per_m3_K": 2.57, "heat_carriers": {"median_free_path_nm": 3.2, "median_speed_km_per_s": 1.8, "median_lifetime_ps": 2.1, "percent_of_heat_capacity_that_carries_half_the_heat": 5.0}, "heat_carriers_along_the_best_direction": {"median_speed_km_per_s": 1.6, "median_lifetime_ps": 2.6, "percent_of_heat_capacity_that_carries_half_the_heat": 2.4}, "heat_carriers_along_the_worst_direction": {"median_speed_km_per_s": 1.1, "median_lifetime_ps": 2.5, "percent_of_heat_capacity_that_carries_half_the_heat": 2.3}, "frequency_below_which_heat_is_carried_cm-1": {"50%": 53, "90%": 247}, "percent_of_heat_by_frequency_cm-1": {"0 to 50": 47, "50 to 100": 22, "100 to 150": 9, "150 to 200": 8, "200 to 250": 4, "250 to 300": 4, "300 to 350": 1, "over 350": 5}, "percent_of_heat_by_branch": {"1": 18, "2": 23, "3": 22, "4": 6, "5": 4, "6": 3, "7 to 21": 23}, "modes_that_carry_the_most_heat": [{"branch": 3, "at": "q = (0, 1/11, 0)", "equivalent_wavevectors": 2, "frequency_cm-1": 17, "speed_km_per_s": 2.8, "lifetime_ps": 32, "percent_of_heat": 1.8}, {"branch": 3, "at": "q = (0, 0, 1/9)", "equivalent_wavevectors": 2, "frequency_cm-1": 24, "speed_km_per_s": 3.5, "lifetime_ps": 18, "percent_of_heat": 1.7}, {"branch": 3, "at": "q = (1/15, 1/11, 0)", "equivalent_wavevectors": 2, "frequency_cm-1": 31, "speed_km_per_s": 3.9, "lifetime_ps": 11, "percent_of_heat": 1.1}, {"branch": 3, "at": "q = (1/15, 0, 0)", "equivalent_wavevectors": 2, "frequency_cm-1": 29, "speed_km_per_s": 4.0, "lifetime_ps": 9.1, "percent_of_heat": 1.0}, {"branch": 2, "at": "q = (1/15, 1/11, 0)", "equivalent_wavevectors": 2, "frequency_cm-1": 16, "speed_km_per_s": 2.2, "lifetime_ps": 28, "percent_of_heat": 1.0}, {"branch": 2, "at": "q = (1/15, 0, −1/9)", "equivalent_wavevectors": 2, "frequency_cm-1": 23, "speed_km_per_s": 2.9, "lifetime_ps": 14, "percent_of_heat": 0.7}, {"branch": 3, "at": "q = (1/15, 0, 1/9)", "equivalent_wavevectors": 2, "frequency_cm-1": 32, "speed_km_per_s": 3.7, "lifetime_ps": 7.2, "percent_of_heat": 0.7}, {"branch": 2, "at": "q = (0, 1/11, 0)", "equivalent_wavevectors": 2, "frequency_cm-1": 11, "speed_km_per_s": 1.7, "lifetime_ps": 30, "percent_of_heat": 0.6}], "heat_capacity_weighted_anharmonic_linewidth_percent_of_frequency": 7.7, "cubic_forces_at_classical_thermal_displacements_percent_of_harmonic": 21, "four_phonon_percent_of_heat_carrying_phonons_scattering": 17, "tunnelling_percent_of_conductivity": 22}, "ground_state": {"method": "r²SCAN", "program": "dft", "energy_above_hull_meV_per_atom": 0, "magnetic_order": "antiferromagnetic"}, "notes_on_the_results": {"notes": ["The direction of the lowest principal value lies 30° from the normal to a and c.", "The conductivity would be 19% higher without four-phonon scattering, and 1% lower in the relaxation-time approximation.", "Our own correction for the longest sound waves, which phono3py's mesh samples poorly, gives 6% of the conductivity.", "Tunnelling isn't calculated again for the mean values without four-phonon scattering, with one isotope of each element and in grains, but is held at 0.41 W/(m K).", "By the fitted force constants, the lowest optical mode at Γ is 109 cm⁻¹, moving the atoms mostly along a, with 54% of its kinetic energy on Cu, 29% on Au and 17% on F (16% on F1); and the lowest mode of the waves that double the cell, at q = (1/2, 1/2, 1/2), is 11 cm⁻¹, with 100% of its kinetic energy on F (48% on F2 and 30% on F1). Under 40 cm⁻¹ the fit can be off by tens of cm⁻¹, and can hide a weak instability. But a separate calculation by frozen waves gave 10i cm⁻¹ for the lowest mode of the waves that double the cell. So at least one of the two calculations is off there, and the conductivity may be too.", "At 300 K its phonons are strongly damped. Heat then also shifts their frequencies, which is left out, and can change the value by a third or more.", "The fitted force constants give no imaginary phonon.", "Its harmonic spectrum, by frozen waves, leaves it unsettled whether any mode is imaginary. The lowest came out at 10i cm⁻¹ at q = (1/2, 1/2, 1/2).", "The remaining notes are on the crystal's structure and ground state.", "Without a U, the gap in r²SCAN of a compound with moments on an open d shell can be several times too narrow."]}, "run_times": {"this_property": ["Drawing of randomly displaced supercells: 2 s on 4 vCPUs (Intel Xeon).", "r²SCAN single point, 104 runs (spin-polarised): from 17 s (42 atoms, 12 k-points) to 1.8 min (70 atoms, 9 k-points) on 16 vCPUs, summing to 58 min.", "PBEsol+U single point, 4 runs (14 atoms, spin-polarised): from 7 s (36 k-points, light settings) to 18 s (48 k-points) on 4 vCPUs (AMD EPYC), summing to 48 s.", "PBEsol+U single point (14 atoms, 210 k-points, spin-polarised): 14 s on 16 vCPUs (AMD EPYC).", "PBEsol+U search for the lowest filling of the orbitals, 2 runs (14 atoms, spin-polarised, light settings): 6 s (12 k-points) and 13 s (18 k-points) on 4 vCPUs (AMD EPYC).", "PBEsol+U relaxation (14 atoms, 48 k-points, spin-polarised, 7 steps): 17 s on 16 vCPUs (AMD EPYC).", "PBEsol+U single point with band energies, 2 runs (14 atoms, 210 k-points, spin-polarised): 19 s (bands at 16 k-points) and 24 s (bands at 149 k-points) on 16 vCPUs.", "PBEsol+U DFPT permittivity and Born charges with their ground state (14 atoms, 80 k-points, 96-point k-mesh for the field's response in a reduced basis, spin-polarised): 2.4 min on 16 vCPUs (AMD EPYC).", "phono3py and FourPhonon, phonon Boltzmann transport with three-phonon scattering and randomly sampled four-phonon processes, after a fit of force constants to given forces (7 atoms, 1,485 three-phonon q-points): 7.6 min on 16 vCPUs (Intel Xeon).", "Together these used 18 vCPU-hours."]}}